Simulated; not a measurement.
{"formula": "CdZn2S3", "space_group": "Cc", "property": "self-trapping of a carrier as a small polaron", "of": {"carrier": "hole"}, "method": {"name": "r²SCAN supercell at one k-point, searched from several distortions in PBEsol, with the carrier's self-interaction avoided by taking its energy from an orbital of the distorted, neutral cell and its forces from a run with a twentieth of it", "program": "VASP 6.6.1, with our DFT code for the permittivities", "known_error": "In 34 cases in oxides and halides, of which only three were free holes, it agreed with measurement on whether a carrier traps itself."}, "notes": ["Only a few of the crystal's bonds and sites were distorted, so a trap elsewhere isn't ruled out.", "The remaining notes are on the crystal's structure and ground state.", "The gap in r²SCAN is typically 20 to 30% too narrow, by our tests."], "caution": "Some of these results are doubtful; see the notes after them.", "values": {"trapping_energy_eV": 0.0}, "structure": {"cell": {"a": 6.787, "b": 11.804, "c": 6.76, "beta": 109.08}, "sites": [["Cd", "4a", 0, 0.0869, 0], ["Zn", "4a", 0.0004, 0.417, 0.0028], ["Zn", "4a", 0.0017, 0.2547, 0.5038], ["S", "4a", 0.1053, 0.4185, 0.3696], ["S", "4a", 0.1357, 0.2625, 0.8717], ["S", "4a", 0.1386, 0.0947, 0.3946]], "relaxed_in": "r²SCAN", "starting_structure": "a calculated one from the Alexandria database"}, "ground_state": {"method": "r²SCAN", "program": "our DFT code", "energy_above_hull_meV_per_atom": 10, "magnetic_order": "none"}, "notes_on_the_results": {"notes": ["The supercell has 48 atoms, and its images lie 10.3 Å apart. In that cell, at one mean-value k-point, away from Γ, VASP relaxed five starting distortions with PBEsol, in which none bound the hole, and then the likeliest of them with r²SCAN. In r²SCAN, at that k-point, the undistorted cell's highest filled orbital is 75% on S, 18% on Zn and 7% on Cd, counting only what lies within spheres about the atoms.", "No self-trapped hole was found. From the likeliest starting structure it spread too far to count as localised in both functionals, even when the forces that it exerts on the atoms were artificially increased. So the trapping energy is given as 0. A large polaron, wider than the cell, isn't ruled out.", "A starting distortion around a single atom was calculated for S, and for no other element. The valence-band top is mixed with Zn's 3d levels, which r²SCAN puts too high. That favours a free hole, so a hole that would trap itself may have been missed."]}, "run_times": {"this_property": ["Our DFT code, r²SCAN single point (12 atoms, 36 k-points): 7 s on 4 vCPUs (AMD EPYC 9R45).", "Our DFT code, r²SCAN DFPT Γ-point phonons, permittivity and Born charges with their ground state (12 atoms, 4×4×4 k-mesh, further k-points of its own for the field's response): 87 s on 16 vCPUs (AMD EPYC)."]}}